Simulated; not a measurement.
{"formula": "PrOBr", "space_group": "P4/nmm", "property": "Seebeck coefficient against doping and temperature", "of": {"carriers": "holes"}, "method": {"name": "Boltzmann equation at a constant relaxation time, on r²SCAN's bands with spin–orbit coupling", "program": "VASP 6.6.1 and BoltzTraP2 26.3.1", "known_error": "In our only tests with gaps over 1 eV in r²SCAN, on three oxides and TiCoSb, whose gaps reach 2.2 eV, it fell short of all 14 measured coefficients, typically by a third."}, "notes": ["The bands are VASP's, with its own PAW files, since our DFT code can't give spin–orbit coupling with the PAW files that we made to hold 4f in the core. So their gap without the coupling can differ from the ground state's.", "BoltzTraP2 interpolated the bands from 222 k-points that symmetry leaves distinct, and misses further points near the edges by about 1 meV.", "Each mass is that of one parabolic band with as many holes and the same conductivity or Seebeck coefficient.", "The values without an axis are for grains of all orientations side by side.", "While one sign of carrier conducts, the coefficient depends on how the relaxation time changes with energy, and not on its length. The second set of values has scattering in proportion to the density of states, which in doped crystals missed measurements by more, nearly always falling short, and sometimes had the wrong sign.", "Doping only moves the Fermi level in the static crystal's bands, which is crude at 10²¹ per cm³. Phonon drag and polarons are left out, and whether the crystal can be so doped or so heated isn't calculated.", "The remaining notes are on the crystal's structure and ground state.", "Pr is calculated as trivalent, with its 4f electrons held in the core, so their moment and levels are left out. Its PAW file is pslibrary's, regenerated with an added f projector that was set by agreement with VASP.", "Pr's filled 4f level can really lie above the anions' bands, and narrow the gap greatly.", "The gap in r²SCAN is usually too narrow, unless a real 4f level lies inside it."], "caution": "Some of these results are doubtful; see the notes after them.", "values": {"net_doping_per_cm3": [1e+18, 1e+19, 1e+20, 1e+21], "seebeck_coefficient_microvolt_per_K": {"300 K": [639, 443, 258, 103], "600 K": [743, 545, 348, 163], "900 K": [794, 596, 398, 207]}, "seebeck_coefficient_with_scattering_by_density_of_states_microvolt_per_K": {"300 K": [509, 316, 156, 63], "600 K": [658, 460, 270, 115], "900 K": [726, 527, 332, 152]}, "seebeck_coefficient_by_axis_microvolt_per_K": {"a": {"300 K": [638, 442, 260, 109], "600 K": [749, 551, 355, 170], "900 K": [800, 602, 404, 212]}, "c": {"300 K": [642, 445, 255, 90], "600 K": [730, 532, 335, 148], "900 K": [782, 583, 386, 196]}}, "conductivity_over_relaxation_time_1e18_per_ohm_m_s": {"300 K": [0.014, 0.14, 1.4, 13], "600 K": [0.013, 0.13, 1.3, 12], "900 K": [0.011, 0.11, 1.1, 11]}, "conductivity_over_relaxation_time_by_axis_1e18_per_ohm_m_s": {"a": {"300 K": [0.014, 0.14, 1.3, 13], "600 K": [0.013, 0.13, 1.3, 12], "900 K": [0.012, 0.12, 1.2, 11]}, "c": {"300 K": [0.015, 0.15, 1.5, 14], "600 K": [0.013, 0.13, 1.3, 11], "900 K": [0.011, 0.11, 1.1, 9.8]}}, "fermi_level_below_the_valence_band_top_eV": {"300 K": [-0.11, -0.05, 0.01, 0.12], "600 K": [-0.3, -0.18, -0.06, 0.09], "900 K": [-0.51, -0.33, -0.15, 0.05]}, "conductivity_mass_in_electron_masses": {"300 K": [2.0, 2.0, 2.0, 2.1], "600 K": [2.2, 2.2, 2.2, 2.3], "900 K": [2.5, 2.5, 2.5, 2.6]}, "seebeck_mass_in_electron_masses": {"300 K": [3.1, 3.1, 3.4, 3.7], "600 K": [3.5, 3.5, 3.5, 3.4], "900 K": [3.4, 3.4, 3.4, 3.4]}, "highest_power_factor_over_relaxation_time_1e10_W_per_m_K2_s": {"300 K": 15, "600 K": 32, "900 K": 46}, "doping_at_that_power_factor_per_cm3": {"300 K": 7e+20, "600 K": 1e+21, "900 K": 1e+21}, "seebeck_coefficient_at_that_power_factor_microvolt_per_K": {"300 K": 129, "600 K": 163, "900 K": 207}, "gap_of_these_bands_eV": 4.83}, "structure": {"origin_choice": 2, "cell": {"a": 4.088, "c": 7.762}, "sites": [["Pr", "2c", 0.25, 0.25, 0.1546], ["O", "2a", 0.75, 0.25, 0], ["Br", "2c", 0.25, 0.25, 0.6455]], "relaxed_in": "r²SCAN", "starting_structure": "a measured one from the Crystallography Open Database"}, "ground_state": {"method": "r²SCAN", "program": "our DFT code", "energy_above_hull_meV_per_atom": 0, "magnetic_order_without_4f_moments": "none"}, "notes_on_the_results": {"notes": ["The bands have a gap of 4.83 eV, against a gap of 4.98 eV without spin–orbit coupling. The 4f electrons of Pr are held in the core. That leaves out their moments, which would scatter the carriers, and their levels, which may lie in the gap and trap them.", "Within 0.3 eV of their top, the valence bands have maxima at Γ (one valley), at Γ (one valley, 0.04 eV lower) and at a point near k = (0.27, 0, 0.5) (4 valleys, 0.26 eV lower). Here k is in the reciprocal axes of the conventional cell. Valleys with a barrier of under 15 meV between them count as one.", "The highest power factor is sought among the dopings of 10¹⁷ to 10²¹ per cm³ that give the coefficient the carriers' own sign, and leave the Fermi level within 0.5 eV of the gap. At 600 and 900 K it is still rising at one of those limits.", "The remaining notes are on the crystal's structure and ground state.", "Its volume ends 5% larger than in the measured structure from which it began, which is beyond the usual error."]}, "run_times": {"this_property": ["VASP, r²SCAN single point, 2 runs (6 atoms): 27 s (75 k-points, light settings) and 43 s (150 k-points) on 4 vCPUs (AMD EPYC).", "VASP, r²SCAN single point with band energies (6 atoms, 64 k-points, bands at 80 k-points): 2.6 min on 4 vCPUs (AMD EPYC).", "VASP, r²SCAN+SOC single point with band energies, 3 runs (6 atoms, 64 k-points): from 9.3 min (bands at 40 k-points) to 27 min (bands at 145 k-points) on 4 vCPUs (AMD EPYC), summing to 52 min.", "BoltzTraP2, band interpolation and Boltzmann transport (6 atoms, 10 bands, 222 irreducible k-points): 5 s on 4 vCPUs (Intel Xeon).", "BoltzTraP2, band interpolation and search for valleys (6 atoms, 10 bands, 222 irreducible k-points): 2 s on 4 vCPUs (Intel Xeon).", "Together these used 3.7 vCPU-hours."]}}